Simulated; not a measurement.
{"step": "CH2* → CH* + H*", "face": "tetragonal WSi₂(112)", "about": "Part of a network of reactions for the thermal atomic layer deposition of WSi2 on itself. The slab was cut from the crystal at rev-vdW-DF2's lattice (a = 3.226, c = 7.858 Å), and is 8.4 Å thick, with its lowest 57% of atoms held and Si outermost. In rev-vdW-DF2 it had the lowest surface energy of 19 endings of 9 low-index faces that aren't polar, each in its smallest cell, at chemical potentials midway between those of the film's equilibria with its two neighbouring solids. In rev-vdW-DF2's tests of this slab with Cl, CO and an adatom, a finer k-mesh than the energies' moved an energy of adsorption by up to 0.005 eV (0.3%), a wider cell (where the site was the same) by 0.04 eV (2.4%), and more held layers by 0.09 eV (5.5%), where the percentages are of those energies' mean size. Its outer atoms shift off their symmetric places, in patterns that lie within 0.02 eV a cell of one another. The film is taken to be this form of the crystal, though it may grow in another, or be amorphous.", "method": "Plane-wave PAW DFT in our DFT code. rev-vdW-DF2 made the structures and vibrations, from starts that learned potentials proposed, and r²SCAN+rVV10, optB88-vdW and RPBE are single points on those structures. optB88-vdW is close kin to rev-vdW-DF2, so their agreement shows little, and RPBE has no dispersion, so it binds large fragments too weakly. A star marks what is adsorbed. Each fragment is alone in its cell on a clean face, where a film that grows is crowded and rough. Energies are electronic, with no zero-point energy unless they say so. The slab is W24Si60, with its lowest 48 atoms held, in a cell of 1.24 nm² by 22.5 Å, with a dipole correction. Its k-mesh is 2×2 shifted for structures and 3×3 for energies, which are extrapolated from a Gaussian smearing of 0.2 eV. Each energy had a search for lower electronic states. rev-vdW-DF2's also tested for a magnet, and the other methods have spin only where it found one. Wavenumbers are with the slab held still, so by the reduced mass the stretch of a bond to one of its atoms is too low, by up to about half where that atom is much the lighter. Reactants and products are each at their lowest found, and apart, from runs that aren't among those timed here. Atoms count as bonded within 1.22 times the sum of their covalent radii plus 0.1 Å, and hollows of different stacking aren't told apart.", "search": "The learned potential PET-MAD began 18 scans and 40 guesses with the bonds half made, and refined the lowest, which it also tried at 24 other places. Another learned potential climbed from 32 copies of the lowest tops. DFT tried 1 of the lowest paths, and a lower one may exist. Moves between sites and conformers are taken to be faster than the step. One calculator jumped between all these structures, which is the likely cause of any warning on its trajectory's energy.", "known_errors": ["Against 15 barriers of small molecules on Ru, Rh, Ir and NiAl, derived from measurements (three are those of functionals that match molecular beams, one of them RPBE), the mean absolute error was 0.41 eV (46% of the mean size) in rev-vdW-DF2, 0.50 (55%) in r²SCAN+rVV10, 0.35 (39%) in optB88-vdW and 0.16 (18%) in RPBE. On average rev-vdW-DF2 put the 7 from the gas 0.56 eV (77%) too low, the 5 splittings on the surface 0.29 eV (31%) too low and the 3 recombinations 0.28 eV (22%) too high. In rev-vdW-DF2, 29 differences between them of over 0.2 eV (0.87 on average) were 58% off, and 86% had the right sign. So rev-vdW-DF2 missed our pass mark (0.2 eV and 25%, with differences under 50% off and 85% right in sign). RPBE met it. Trends between faces are barely tested. No measured case had a halogen, a precursor or a large ligand, or was on Mo or a silicide.", "A random 162 steps were searched again on PET-MAD alone, about three times as hard and from another seed. In rev-vdW-DF2 its top was over 0.1 eV lower (about 14% of a typical barrier) in 24, and that much higher in 11. Only 10 of the lower ones were converged saddles that lead to the products, and those were at most 0.5 eV lower.", "As a test of the program alone, VASP made r²SCAN+rVV10 single points on the same structures for 1099 steps of smaller fragments without spin. Its barriers differed from our DFT code's by a mean 0.004 eV (0.6% of their mean size), and by at most 0.03."], "outcome": "The top is a saddle that was converged on DFT's forces, with a negative curvature along its mode. DFT relaxations from its two sides gave the structures before and after it. Those could stop at 0.05 eV/Å, so either may be a shelf and no true minimum.", "top_above_the_reactants_eV": {"rev-vdW-DF2": 0.73, "r²SCAN+rVV10": 0.85, "optB88-vdW": 0.77, "RPBE": 0.82, "range": "0.12 eV, 15% of their mean size (0.12 eV without RPBE)"}, "reaction_energy_eV": {"rev-vdW-DF2": -0.35, "r²SCAN+rVV10": -0.39, "optB88-vdW": -0.37, "RPBE": -0.31, "range": "0.08 eV, 23% of their mean size (0.04 eV without RPBE)", "signs": "agree"}, "rates": {"about": "By transition-state theory, at kT/h over the highest in free energy of the top and the two sides, with no tunnelling, diffusion or count of equivalent paths. Where two fragments meet, a constant is per site, and is to be multiplied by both coverages. The adsorbate's atoms vibrate harmonically on a rigid slab, with imaginary modes and those under 50 cm⁻¹ raised to that, which understates the entropy of what is loosely bound.", "°C": [200, 300, 400], "forward": {"rev-vdW-DF2_zero_point_change_to_the_top_eV": -0.15, "rev-vdW-DF2_prefactor_over_the_top_at_300_°C_per_s": "6.9e+12", "log10_rate_constant_per_s": {"rev-vdW-DF2": [6.6, 7.7, 8.5], "r²SCAN+rVV10": [5.3, 6.7, 7.6], "optB88-vdW": [6.1, 7.3, 8.2], "RPBE": [5.6, 6.9, 7.9], "range": [1.3, 1.0, 0.9], "range_without_RPBE": [1.3, 1.0, 0.9]}}, "backward": {"rev-vdW-DF2_zero_point_change_to_the_top_eV": -0.05, "rev-vdW-DF2_prefactor_over_the_top_at_300_°C_per_s": "8.4e+12", "log10_rate_constant_per_s": {"rev-vdW-DF2": [1.9, 3.9, 5.2], "r²SCAN+rVV10": [0.3, 2.5, 4.1], "optB88-vdW": [1.3, 3.3, 4.8], "RPBE": [1.4, 3.5, 4.9], "range": [1.6, 1.4, 1.1], "range_without_RPBE": [1.6, 1.4, 1.1]}}}, "in_rev-vdW-DF2": {"apart": {"CH2*": "C to 2 Si", "CH*": "C to 2 Si and 1 W", "H*": "H to 1 Si"}, "along_the_path": {"before": {"eV_against_the_top_on_the_structures_mesh": -0.72, "parting_C1–H3_Å": 1.1, "bonded": "C to 2 Si"}, "top": {"eV_against_the_top_on_the_structures_mesh": 0.0, "parting_C1–H3_Å": 1.62, "bonded": "C to 2 Si and 1 W; H to 1 W"}, "after": {"eV_against_the_top_on_the_structures_mesh": -0.26, "parting_C1–H3_Å": 2.45, "bonded": "C to 2 Si and 1 W; H to 1 Si and 1 W"}}, "at_the_top": {"bonds_to_the_slab_Å": {"C1–Si(s)": [1.86, 1.89], "C1–W(s)": [2.32], "H3–W(s)": [1.8]}, "own_bonds_Å": {"C1–H2": 1.1}, "bader_charge_e": -1.64, "bader_charges_e": {"C1": -1.59, "H2": 0.08, "H3": -0.13}, "work_function_eV": {"clean": 4.63, "with_it": 4.5}, "d_band_centre_of_the_bonded_atoms_when_clean_eV": -0.31, "largest_move_of_a_slab_atom_Å": 0.47, "wavenumbers_cm-1": "859i 369 505 572 627 844 908 1664 3008", "structure_Å": "C1 0.00 0.00 0.61; H2 -0.07 -0.31 1.66; H3 -1.56 -0.47 0.56; W(s) -1.46 -0.07 -1.20; Si(s) 1.07 -1.04 -0.50; Si(s) 0.07 1.81 0.09"}}, "doubts": ["Some of these results are doubtful; see the notes after them."], "notes_on_the_results": {"doubts": ["CH2* moves distant atoms of the slab by up to 0.41 Å, so its energy may include a change of the face itself.", "CH* moves distant atoms of the slab by up to 0.43 Å, so its energy may include a change of the face itself."]}, "run_times": ["a search for a fragment's poses with the learned potential PET-MAD (87 atoms): 122 s on 16 vCPUs (AMD EPYC).", "a search for a step's saddles with the learned potential PET-MAD (87 atoms): 1,380 s on 16 vCPUs (AMD EPYC).", "rev-vdW-DF2 search for a saddle and its ends in our DFT code, with the learned potential PET-MAD choosing the steps (87 atoms): 481 s on 16 vCPUs (AMD EPYC).", "rev-vdW-DF2 relaxation of a slab in our DFT code (84 atoms): 26 s on 16 vCPUs (AMD EPYC).", "rev-vdW-DF2 single point on a slab in our DFT code, with a search for lower electronic states, 3 runs (84 to 87 atoms): 18 to 300 s each on 16 vCPUs (AMD EPYC).", "r²SCAN+rVV10 single point on a slab in our DFT code, with a search for lower electronic states, 2 runs (84 to 87 atoms): 68 to 126 s each on 16 vCPUs (AMD EPYC).", "optB88-vdW single point on a slab in our DFT code, with a search for lower electronic states, 2 runs (84 to 87 atoms): 23 to 48 s each on 16 vCPUs (AMD EPYC).", "RPBE single point on a slab in our DFT code, with a search for lower electronic states, 2 runs (84 to 87 atoms): 18 to 35 s each on 16 vCPUs (AMD EPYC).", "searches for saddles and their ends with a learned potential, and not DFT (87 atoms): 11 s on one shared H100.", "rev-vdW-DF2 force constants of an adsorbate by finite differences in our DFT code (87 atoms): 251 s on 16 vCPUs (AMD EPYC)."]}